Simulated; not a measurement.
{"formula": "Pd3Au3In", "space_group": "R-3m", "property": "optical response and colour of a metal", "method": {"name": "r²SCAN", "program": "dft", "known_error": "In our tests on 21 metals, its reflectance near 633 nm missed the measured one by 4 percentage points in the median, but by 19 to 28 in copper, TiN and AuAl₂, and in an earlier test by 38 in VN."}, "notes": ["The spectrum is that of independent particles, without local fields or spin–orbit coupling. The free electrons' damping isn't calculated, but taken as 0.1 eV. The transitions between bands are smeared by 0.1 eV, and their lifetimes, which would smooth peaks and dips, are left out.", "A reflectance is a flat surface's at normal incidence, and the colour is that of its mirror reflection in daylight. They and ε are means over polarisations. The film is free-standing and has that mean ε, and the sunlight is AM1.5G. The sphere is far smaller than the wavelength, and a value for a range is a mean over photon energy.", "r²SCAN puts the filled d bands of Au too high, so any transitions from them begin too low, in a true metal by some tenths of an eV.", "The lowest plasmon is taken as the first energy at which ε₁ rises through zero with an ε₂ under 2, or under 5 if that zero is sharp."], "structure": {"cell": {"a": 8.956, "c": 5.497}, "sites": [["Pd", "9d", 0.5, 0, 0.5], ["Au", "9e", 0.5, 0, 0], ["In", "3a", 0, 0, 0]], "relaxed_in": "r²SCAN", "starting_structure": "a calculated one from the Alexandria database"}, "values": {"unscreened_plasma_energy_of_free_electrons_eV": 4.56, "least_unscreened_plasma_energy_over_polarisations_eV": 3.93, "polarisation_of_plasmon_and_onset": "across c", "lowest_plasmon_eV": null, "interband_onset_eV": null, "reflectance_percent": {"450 nm": 50, "550 nm": 59, "633 nm": 63, "650 nm": 64}, "permittivity_at_633_nm": {"ε1": -8.7, "ε2": 17}, "interband_ε2": {"0.5 eV": 50, "0.75 eV": 61, "1 eV": 50, "1.25 eV": 30, "1.5 eV": 22, "2 eV": 16, "3 eV": 9.5, "5 eV": 5.4}, "plasmonic_quality_−ε1/ε2_at_633_nm": 0.51, "colour_CIELAB": {"L*": 81, "a*": 1, "b*": 9, "C*": 9}, "sunlight_absorbed_by_an_opaque_piece_percent": 36, "daylight_through_a_10_nm_film_percent": 30, "width_of_hyperbolic_range_eV": 0.0, "absorption_of_a_small_sphere_in_water_um2_per_um3": {"400 to 700 nm": 22, "700 to 1350 nm": 4.7}, "mean_interband_ε2_from_800_to_2500_nm": 44}, "ground_state": {"method": "r²SCAN", "program": "dft", "energy_above_hull_meV_per_atom": 95, "magnetic_order": "none"}, "notes_on_the_results": {"notes": ["The free electrons' plasma energy is 4.56 eV (4.8 across c and 3.9 along c). The plasmon is given for light polarised across c, where the crystal conducts best. That polarisation's ε₁ first rises through zero at 8.45 eV, but with an ε₂ of 2.7 that is too damped to count as a plasmon. With such a loss a zero counts only if its width is under a fifth of its energy, and this one's width is 7.26 eV. That polarisation has no plasmon up to 24 eV.", "Up to 8 eV, the mean ε₂ of the transitions between bands has a local peak of 62 at 0.7 eV. For light polarised across c, the ε₂ of the transitions between bands is already over 1 at 0.3 eV, the lowest energy that is looked at, so no onset is given.", "At 633 nm, depending on the polarisation, it reflects 62% across c and 66% along c, a contrast of 4 points.", "The absorption of a small sphere of it in water has no strong, clear peak between 0.5 and 5 eV, but rises to 73 μm² per μm³ by 5 eV. The sphere's plasmon needs ε₁ near −3.5 and a small ε₂.", "From 5.36 eV to 8 eV, the highest that is looked at, ε₁ is negative for one polarisation and positive for another, and that is the widest of several such stretches. But to count as hyperbolic it has to be larger in size than ε₂ in both, and no such range is 0.05 eV wide. Within that stretch it comes nearest at 7.76 eV, where ε is −0.50 + 3.5i across c and 0.51 + 3.5i along c."]}, "run_times": {"this_property": ["r²SCAN single point with independent-particle optics (7 atoms, 8×8×8 k-mesh, 117 bands, k·p interpolation between the k-points): 3.3 min on 4 vCPUs (Intel Xeon)."]}}